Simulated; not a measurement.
{"formula": "BaFe4P12", "space_group": "Im-3", "property": "magnetic moments under pressure", "method": {"name": "r²SCAN, from cells of slightly less and more volume with the shape and atoms relaxed, at 0 K", "program": "dft", "known_error": "In our tests of r²SCAN on three strongly magnetic metals, the net moment's fall with pressure was within 12% of the measured one in two of them, but three times too small in YFe₂, and in 29 crystals whose d ln m/d ln V was 1 or more, another meta-GGA found no magnetic order in half, and typically differed by a factor of two in the rest."}, "notes": ["The remaining notes are on the crystal's structure and ground state.", "r²SCAN puts the magnetic metals Cr, Fe and Co too low in energy beside many of their compounds, so one that has been made can seem unstable, most of all where that element is among its competing phases.", "r²SCAN can give a metal moments that are too large, or that the real one lacks, and can choose the wrong order."], "caution": "Some of these results are doubtful; see the notes after them.", "values": {"log_moment_slope_with_log_volume": 3.48, "hydrostatic_bulk_modulus_GPa": 140}, "structure": {"cell": {"a": 7.883}, "sites": [["Ba", "2a", 0, 0, 0], ["Fe", "8c", 0.25, 0.25, 0.25], ["P", "24g", 0, 0.1502, 0.356]], "relaxed_in": "r²SCAN", "starting_structure": "a guess, made by putting other elements into another crystal's structure, and relaxing or resizing it with learned potentials"}, "ground_state": {"method": "r²SCAN", "program": "dft", "energy_above_hull_meV_per_atom": 83, "magnetic_order": "ferromagnetic"}, "notes_on_the_results": {"notes": ["With 2% less and more volume (steps of 0.02 in ln V), and the shape and atoms relaxed, in the same magnetic order, the pressure changes by +2.93 and −2.66 GPa, which is a bulk modulus of 140 GPa.", "The integral of the spin density's size, which is 0.14 μB per atom, changes by −6.92% when squeezed and by +6.99% when stretched, so d ln m/d ln V is 3.48. The net moment changes by −0.074 and +0.052 μB per formula unit.", "Its elastic constants didn't settle whether the structure is mechanically stable, and these results are for it with its symmetry kept.", "The remaining notes are on the crystal's structure and ground state.", "In its magnetic order, a distortion strains the crystal by up to 0.3% and shifts atoms by up to 0.02 Å, which is averaged out in the structure that is given."]}, "run_times": {"this_property": ["r²SCAN relaxation in a fixed cell, 9 runs (17 atoms, 448 k-points, spin-polarised): from 63 s (4 steps) to 5.0 min (5 steps) on 16 vCPUs, summing to 23 min."]}}